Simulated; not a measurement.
{"formula": "CeNi5In", "space_group": "P6_3/mmc", "property": "relaxed structure and formation energy", "method": {"name": "r²SCAN", "program": "dft", "known_error": "On magnetic metals in our tests, it missed measured formation enthalpies by 0.08 eV per atom and volumes by 2% on average. Its competing phases and elements may have used any of our builds. Put on one zero, their energies agreed within 0.13 meV per atom in nine of ten, but about one magnetic run in fifty ended in another state."}, "notes": ["A learned potential took the relaxation's first steps, and DFT finished it. No distortion of lower symmetry was looked for, except any that an order of spins or orbitals brings, so the crystal may be unstable against one.", "The hull is built from a list of measured and predicted phases of these elements, in the same method. Most of those were relaxed by a learned potential and then loosely by DFT, which in a few left the potential's cell as it was.", "In our tests the cohesive energies of 22 transition metals missed by 0.4 eV per atom on average, and a compound carries its elements' errors in proportion.", "The states at the Fermi level are averaged over about 0.1 eV.", "A label such as Ce1 counts that element's sites, in the structure's order.", "The formation energy is relative to fcc Ce, ferromagnetic fcc Ni and tetragonal In.", "Our list of phases has no other structure of this formula, so none was compared.", "r²SCAN leaves the 4f electron of trivalent Ce at the Fermi level, which can make an insulator a metal. A partly filled 4f shell has several states in r²SCAN, and a calculation can end in one that is up to 0.1 eV per atom above the lowest.", "The moment on Ce is the spin alone, without the orbital moment, which opposes the spin and is usually larger."], "caution": "Some of these results are doubtful; see the notes after them.", "values": {"formation_energy_eV_per_atom": -0.309, "energy_above_hull_meV_per_atom": 0, "cohesive_energy_eV_per_atom": 4.54, "band_gap_eV": 0.0, "states_at_fermi_level_per_eV_per_atom": 0.93, "unenhanced_sommerfeld_coefficient_mJ_per_K2_per_mol_of_atoms": 2.2, "density_g_per_cm3": 9.12, "volume_Å3_per_atom": 14.27, "magnetic_order": "ferrimagnetic", "kind_of_order_is_decided_in_this_method": false, "net_moment_μB_per_formula_unit": 0.67, "dimensions_of_bonding": 3, "is_polar": false, "nearest_neighbours_Å": {"Ni–Ni": 2.41, "Ni–In": 2.61, "Ce–Ni": 2.8}, "neighbours": {"Ce1": "12 Ni (6 at 2.95 and 6 at 3.23 Å) and 6 In at 3.26 Å", "Ce2": "18 Ni (6 at 2.80 and 12 at 3.14 Å) and 2 In at 3.23 Å", "Ni1 and Ni2": "9 Ni (6 at 2.44 to 2.45 and 3 at 2.80 Å) and 3 Ce at 2.80 Å", "Ni3": "3 Ni at 2.43 Å, 4 In (1 at 2.61 and 3 at 2.90 Å) and 3 Ce at 2.95 Å", "Ni4": "7 Ni at 2.41 to 2.45 Å, 2 In at 2.72 Å and 3 Ce (2 at 3.14 and 1 at 3.23 Å) [icosahedron]", "In": "10 Ni (1 at 2.61, 6 at 2.72 and 3 at 2.90 Å) and 4 Ce (1 at 3.23 and 3 at 3.26 Å)"}, "lowest_mixture_of_other_formulas": [{"formula": "CeNi5", "space_group": "P6/mmm", "share_of_atoms": 0.429, "formation_energy_eV_per_atom": -0.299, "structure_is_from": "the Materials Project"}, {"formula": "CeNi4In", "space_group": "F-43m", "share_of_atoms": 0.429, "formation_energy_eV_per_atom": -0.343, "structure_is_from": "the Materials Project"}, {"formula": "NiIn", "space_group": "P6/mmm", "share_of_atoms": 0.143, "formation_energy_eV_per_atom": -0.222, "structure_is_from": "the Materials Project"}], "energy_above_that_mixture_meV_per_atom": -2}, "structure": {"cell": {"a": 4.846, "c": 19.646}, "sites": [["Ce", "2a", 0, 0, 0], ["Ce", "2c", "1/3", "2/3", 0.25], ["Ni", "2b", 0, 0, 0.25], ["Ni", "2d", "1/3", "2/3", 0.75], ["Ni", "4f", "1/3", "2/3", 0.5471], ["Ni", "12k", 0.166, 0.332, 0.648], ["In", "4f", "1/3", "2/3", 0.0856]], "relaxed_in": "r²SCAN", "before_relaxation": {"source": "a calculated one from the Open Quantum Materials Database", "space_group": "P6_3/mmc", "cell": {"a": 4.915, "c": 19.855}, "sites": [["Ce", "2a", 0, 0, 0], ["Ce", "2c", "1/3", "2/3", 0.25], ["Ni", "2b", 0, 0, 0.25], ["Ni", "2d", "1/3", "2/3", 0.75], ["Ni", "4f", "1/3", "2/3", 0.5478], ["Ni", "12k", 0.1658, 0.3316, 0.6475], ["In", "4f", "1/3", "2/3", 0.0851]]}}, "notes_on_the_results": {"notes": ["The relaxed crystal is itself among the listed phases, one built by analogy with a form of LaNi₅In.", "The magnetic order is undecided, since the lowest states are too close to rank with confidence. DFT often gives a metal weak moments that the real one lacks, so this one's may not be real."]}, "run_times": {"relaxation_and_ground_state": ["The learned potential PET-OMat, first guess at the structure, which DFT may not use (28 atoms): 13 s on 4 vCPUs (AMD EPYC).", "r²SCAN single point (28 atoms, 50 k-points, spin-polarised): 4.1 min on 4 vCPUs (Intel Xeon).", "r²SCAN single point, 6 runs (spin-polarised, light settings): from 9.4 min (28 atoms, 128 k-points) to 34 min (56 atoms, 64 k-points) on 16 vCPUs, summing to 1.7 h.", "r²SCAN relaxation (28 atoms, 128 k-points, spin-polarised, 5 steps): 52 s on 16 vCPUs (AMD EPYC).", "r²SCAN single point (28 atoms, 128 k-points, light settings): 30 s on 4 vCPUs (Intel Xeon).", "r²SCAN single point, 80 runs (28 atoms, spin-polarised): from 18 s to 3.2 min (both of those: 128 k-points, light settings) on 16 vCPUs, summing to 78 min.", "r²SCAN single point with band energies (28 atoms, 300 k-points, bands at 78 k-points, spin-polarised): 53 s on 16 vCPUs (AMD EPYC).", "Together these used 49 vCPU-hours."]}}